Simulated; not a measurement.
{"formula": "La2O3", "space_group": "Ia-3", "property": "relaxed structure and ground state", "method": {"name": "optB88-vdW", "program": "VASP 6.6.1", "in_general": "The crystal is relaxed with density functional theory in VASP, a plane-wave PAW code, using optB88-vdW, a nonlocal van der Waals functional, with spin. DFT starts from a learned potential's guess (PET-MAD or PET-OMat) where that lies near the starting structure, and from the starting structure too where the guess goes far. A few collinear magnetic orders are tried wherever a moment survives, and the relaxation keeps the starting symmetry unless such an order lowers it. All this is at 0 K, for perfectly ordered crystals, without zero-point energy, spin–orbit coupling or a Hubbard U. VASP gives the energies, forces and stresses, and our own optimiser moves the atoms and the cell, with the stress corrected for the finite cutoff."}, "values": {"volume_Å3_per_atom": 18.42, "density_g_per_cm3": 5.87, "formation_energy_eV_per_atom": -3.69, "band_gap_eV": 3.42, "least_direct_gap_eV": 3.59, "magnetic_order": "none"}, "structure": {"cell": {"a": 11.381}, "sites": [["La", "8a", 0, 0, 0], ["La", "24d", 0.2788, 0, 0.25], ["O", "48e", 0.1017, 0.1394, 0.6286]], "relaxed_in": "optB88-vdW", "starting_structure": "a calculated one from the Materials Project", "before_relaxation": {"space_group": "Ia-3", "cell": {"a": 11.36}, "sites": [["La", "8a", 0, 0, 0], ["La", "24d", 0.2785, 0, 0.25], ["O", "48e", 0.1021, 0.1395, 0.6283]]}}, "measured": ["Measured at an unlisted temperature: a = 11.420 Å (Bommer, Zeitschrift für anorganische und allgemeine Chemie 241, 273, 1939; COD 1537842). Cells that old were often given in kX units, and so may be 0.2% too short. The relaxed volume is 1.0% smaller. Only the cell is compared, since that entry's coordinates are uncertain."], "notes_on_the_results": {"notes": ["Relaxed La₂O₃: space group Ia-3, 40 atoms in the primitive cell, 18.42 Å³ per atom, 5.87 g/cm³", "Neighbours: La1 has 6 O at 2.45 Å [LaO₆ octahedron, angles 78 to 102°]. La2 has 6 O (4 at 2.42 and 2 at 2.51 Å). O has 4 La (2 at 2.42, 1 at 2.45 and 1 at 2.51 Å). The shortest La–La distance is 3.80 Å.", "Formation energy: −3.690 eV per atom, from double hcp La (space group P6_3/mmc) and O₂ molecules.", "Magnetism: no moments survive from a start with parallel spins.", "Band gap (optB88-vdW): 3.42 eV, indirect, from H to Γ. The least direct gap is 3.59 eV, at Γ."]}, "run_times": {"this_calculation": ["The learned potential PET-MAD, first guess at the structure, which DFT may not use (40 atoms): 15 s on 4 vCPUs (AMD EPYC).", "VASP, optB88-vdW single point, 2 runs (40 atoms): 3.9 min (3×3×3 k-mesh) and 4.7 min (2×2×2 k-mesh, spin-polarised, light settings) on 32 vCPUs.", "The learned potential PET-OMat, finite-difference Hessian to precondition DFT's relaxation (40 atoms): 12 s on 4 vCPUs (AMD EPYC).", "VASP, optB88-vdW relaxation (40 atoms, 2×2×2 k-mesh, 3 steps): 11 min on 32 vCPUs (AMD EPYC).", "VASP, optB88-vdW single point with band energies (40 atoms, 3×3×3 k-mesh, bands at 59 k-points): 42 min on 32 vCPUs (AMD EPYC).", "Together these used 33 vCPU-hours."]}}